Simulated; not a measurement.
{"formula": "K3LiRhO4", "space_group": "C2/c", "property": "relaxed structure and formation energy", "method": {"name": "r²SCAN", "program": "dft", "known_error": "On oxides and halides in our tests, it missed measured formation enthalpies by 0.07 eV per atom and volumes by 1% on average. Its competing phases and elements may have used any of our builds. Put on one zero, their energies agreed within 0.13 meV per atom in nine of ten, but about one magnetic run in fifty ended in another state."}, "notes": ["A learned potential took the relaxation's first steps, and DFT finished it. No distortion of lower symmetry was looked for, except any that an order of spins or orbitals brings, so the crystal may be unstable against one.", "The hull is built from a list of measured and predicted phases of these elements, in the same method. Most of those were relaxed by a learned potential and then loosely by DFT, which in a few left the potential's cell as it was.", "In our tests the cohesive energies of 22 transition metals missed by 0.4 eV per atom on average, and a compound carries its elements' errors in proportion.", "A label such as K1 counts that element's sites, in the structure's order.", "The formation energy is relative to bcc K, bcc Li, fcc Rh and O₂ molecules.", "Our list of phases has no other structure of this formula, so none was compared.", "Its gap is called direct or indirect in the zone of the magnetic cell, which is twice as large as the crystal's primitive cell and folds its bands.", "The calculation leaves out spin–orbit coupling, which is strong on Rh, and can change or remove the moments, and with them the order and any gap.", "r²SCAN can choose the wrong magnetic order, or give one to a crystal that really has none."], "caution": "Some of these results are doubtful; see the notes after them.", "values": {"formation_energy_eV_per_atom": -1.456, "energy_above_hull_meV_per_atom": 0, "cohesive_energy_eV_per_atom": 3.78, "band_gap_eV": 1.37, "gap_is_direct": true, "least_direct_gap_eV": 1.37, "density_g_per_cm3": 3.34, "volume_Å3_per_atom": 16.09, "magnetic_order": "antiferromagnetic", "kind_of_order_is_decided_in_this_method": true, "net_moment_μB_per_formula_unit": 0.0, "dimensions_of_bonding": 3, "is_polar": false, "nearest_neighbours_Å": {"Li–O": 1.9, "Rh–O": 1.9, "K–O": 2.66}, "neighbours": {"K1": "6 O (2 at 2.81, 2 at 2.82 and 2 at 2.97 Å)", "K2": "6 O at 2.66 to 3.13 Å and 1 Li at 3.10 Å [1 more O at 3.58 Å]", "Li": "4 O (2 at 1.90 and 2 at 1.91 Å) [LiO₄, with angles of 89, 117, 124 and 125°]", "Rh": "4 O (2 at 1.90 and 2 at 1.92 Å) [RhO₄ square]", "O1": "1 Li at 1.90 Å, 1 Rh at 1.90 Å and 4 K at 2.66 to 2.82 Å", "O2": "1 Li at 1.91 Å, 1 Rh at 1.92 Å and 5 K at 2.67 to 3.13 Å"}, "shortest_distances_of_other_pairs_Å": {"Li–Rh": 2.71, "K–Rh": 3.35, "K–K": 3.39}, "lowest_mixture_of_other_formulas": [{"formula": "K4RhO4", "space_group": "C2/m", "share_of_atoms": 0.5, "formation_energy_eV_per_atom": -1.33, "structure_is_by_analogy": true}, {"formula": "K2Li2RhO4", "space_group": "C2/m", "share_of_atoms": 0.5, "formation_energy_eV_per_atom": -1.539, "structure_is_from": "Alexandria"}], "energy_above_that_mixture_meV_per_atom": -22}, "structure": {"cell": {"a": 10.67, "b": 9.595, "c": 5.847, "beta": 104.56}, "sites": [["K", "4e", 0, 0.0955, 0.25], ["K", "8f", 0.1551, 0.4106, 0.4771], ["Li", "4e", 0, 0.7696, 0.25], ["Rh", "4c", 0.25, 0.25, 0], ["O", "8f", 0.0892, 0.3234, 0.0304], ["O", "8f", 0.1573, 0.1381, 0.741]], "relaxed_in": "r²SCAN", "before_relaxation": {"source": "a calculated one from the Open Quantum Materials Database", "space_group": "C2/c", "cell": {"a": 10.727, "b": 9.615, "c": 5.853, "beta": 104.65}, "sites": [["K", "4e", 0, 0.0958, 0.25], ["K", "8f", 0.156, 0.4104, 0.4812], ["Li", "4e", 0, 0.7696, 0.25], ["Rh", "4c", 0.25, 0.25, 0], ["O", "8f", 0.0881, 0.3244, 0.0329], ["O", "8f", 0.1566, 0.137, 0.7367]]}}, "notes_on_the_results": {"notes": ["Through its 4 O, Li shares edges with 2 Rh. Through its 4 O, Rh shares edges with 2 Li. That count leaves out K.", "The relaxed crystal is itself among the listed phases, one from OQMD.", "Without a U, the gap in r²SCAN of a compound with moments on an open d shell can be several times too narrow."]}, "run_times": {"relaxation_and_ground_state": ["The learned potential PET-MAD, first guess at the structure, which DFT may not use (18 atoms): 11 s on 4 vCPUs (Intel Xeon).", "r²SCAN single point, 6 runs (18 atoms): from 7 s (24 k-points, light settings) to 20 s (24 k-points, spin-polarised, light settings) on 4 vCPUs, summing to 70 s.", "r²SCAN single point, 8 runs (spin-polarised): from 6 s (36 atoms, 12 k-points, light settings) to 24 s (36 atoms, 72 k-points) on 16 vCPUs (AMD EPYC), summing to 78 s.", "r²SCAN relaxation (18 atoms, 36 k-points, spin-polarised, 5 steps): 11 s on 16 vCPUs (AMD EPYC).", "r²SCAN single point with band energies, 2 runs (36 atoms, 72 k-points, spin-polarised): 44 s (bands at 69 k-points) and 63 s (bands at 36 k-points) on 16 vCPUs.", "Together these used 58 vCPU-minutes."]}}